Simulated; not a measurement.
{"formula": "Na2Li8U11W2O44", "space_group": "P-1", "property": "effective masses", "method": {"name": "r²SCAN without spin–orbit coupling or phonons, as the bare bands' conductivity masses, averaged over each edge's carriers at 300 K", "program": "The DFT code and BoltzTraP2 26.3.1"}, "notes": ["A carrier's mass is the harmonic mean over directions.", "The distance to the next band is the least at one k-point, among the states within 0.1 eV of the edge.", "A density-of-states mass gives the effective density of states at 300 K, and can lie under the conductivity mass where a band isn't parabolic.", "Values are capped at 50 mₑ. A heavier mass is only rough, and the interpolation's noise can make it far too light.", "In reality an actinide's 5f bands are much changed by spin–orbit coupling and by correlation, which are left out, so the figures for any edge that is made of them are only a rough guide.", "Coordinates of k are in the reciprocal axes of the conventional cell.", "The remaining notes are on the crystal's structure and ground state.", "Where empty 5f levels set the gap, that in r²SCAN can be far narrower than a hybrid functional's, and we haven't tested it against measurement.", "With spin–orbit coupling a gap in r²SCAN is usually too narrow, so it needn't be nearer the real one than the gap without."], "caution": "Some of these results are doubtful; see the notes after them.", "structure": {"cell": {"a": 6.942, "b": 11.235, "c": 12.112, "alpha": 99.46, "beta": 106.24, "gamma": 90.15}, "sites": [["Na", "2i", 0.4915, 0.1963, 0.0065], ["Li", "2i", 0.0141, 0.644, 0.9803], ["Li", "2i", 0.2292, 0.3796, 0.5155], ["Li", "2i", 0.2931, 0.7706, 0.489], ["Li", "2i", 0.318, 0.0694, 0.5008], ["U", "1a", 0, 0, 0], ["U", "2i", 0.1941, 0.6443, 0.7197], ["U", "2i", 0.2062, 0.2696, 0.7334], ["U", "2i", 0.2796, 0.8561, 0.2406], ["U", "2i", 0.2885, 0.2185, 0.2553], ["U", "2i", 0.3035, 0.5437, 0.2776], ["W", "2i", 0.2163, 0.9573, 0.7235], ["O", "2i", 0.0244, 0.8365, 0.7218], ["O", "2i", 0.0283, 0.0786, 0.7269], ["O", "2i", 0.1376, 0.7121, 0.309], ["O", "2i", 0.1383, 0.5066, 0.1262], ["O", "2i", 0.1487, 0.3887, 0.3278], ["O", "2i", 0.1477, 0.8083, 0.0802], ["O", "2i", 0.1611, 0.2222, 0.0973], ["O", "2i", 0.1639, 0.651, 0.5649], ["O", "2i", 0.195, 0.2146, 0.579], ["O", "2i", 0.1982, 0.4486, 0.6876], ["O", "2i", 0.2159, 0.0264, 0.1756], ["O", "2i", 0.212, 0.9932, 0.937], ["O", "2i", 0.2153, 0.935, 0.5779], ["O", "2i", 0.2239, 0.6559, 0.877], ["O", "2i", 0.2313, 0.3102, 0.889], ["O", "2i", 0.4002, 0.9178, 0.3976], ["O", "2i", 0.4091, 0.1939, 0.4058], ["O", "2i", 0.408, 0.8448, 0.7824], ["O", "2i", 0.4119, 0.0895, 0.7881], ["O", "2i", 0.4545, 0.6938, 0.228], ["O", "2i", 0.4664, 0.5908, 0.4265], ["O", "2i", 0.4719, 0.3788, 0.2521]], "relaxed_in": "r²SCAN", "starting_structure": "a calculated one from the Materials Project"}, "values": {"electron_mass_mₑ": "over 50", "electron_masses_by_direction_mₑ": {"at 2° from a": "over 50", "at 2° from b": "over 50", "normal to the ab plane": "over 50"}, "electron_density_of_states_mass_mₑ": 20, "effective_density_of_conduction_states_at_300_K_per_cm3": 2.2e+21, "conduction_bottom_at": "Γ", "distance_to_the_next_conduction_band_eV": 0.13, "hole_mass_mₑ": 7.4, "hole_masses_by_direction_mₑ": {"at 2° from a": 3.9, "at 11° from the normal to the ab plane": 7.0, "normal to the ac plane": "over 50"}, "hole_density_of_states_mass_mₑ": 5.4, "effective_density_of_valence_states_at_300_K_per_cm3": 3.2e+20, "valence_top_at": "zone-boundary point k = (0, 0.5, −0.5)", "distance_to_the_next_valence_band_eV": 0.05}, "ground_state": {"method": "r²SCAN", "program": "dft", "energy_above_hull_meV_per_atom": 0, "magnetic_order": "none"}, "notes_on_the_results": {"notes": ["The conduction band comes within 0.02 eV of its bottom at the zone-boundary point k = (0, 0.5, −0.5) too.", "Electrons, whose edge lies at Γ: 11000 mₑ at 2° from a, 13000 at 2° from b and over 100000 normal to the ab plane, with a harmonic mean of 18000. Their band comes within 0.02 eV of that edge at the zone-boundary point k = (0, 0.5, −0.5), where the gap counts as direct. Their density-of-states mass, with all bands and valleys, is 19.7 mₑ. At the edge's own wavevector, the next band lies 0.16 eV higher. Among the states within 0.1 eV of the edge, that vertical distance falls to about 0.13 eV.", "Holes, whose edge lies at the zone-boundary point k = (0, 0.5, −0.5): 3.93 mₑ at 2° from a, 7.04 at 11° from the normal to the ab plane and 110 normal to the ac plane, with a harmonic mean of 7.40. Their density-of-states mass, with all bands and valleys, is 5.42 mₑ. At the edge's own wavevector, the next band lies 0.18 eV lower. Among the states within 0.1 eV of the edge, that vertical distance falls to about 0.05 eV.", "With spin–orbit coupling the conduction bottom is at the zone-boundary point k = (0.5, 0, −0.5), so the electrons' masses may differ from these.", "The gap of these bands, 1.64 eV, is well under HSE06's with spin–orbit coupling, 2.88, so their edges may be other states than the real ones, or have other shapes.", "The remaining notes are on the crystal's structure and ground state.", "The ground state's band edges weren't searched for again with spin–orbit coupling, so its gap with that may be too wide."], "on_the_method": {"known_error": "We have no test on bands as narrow as its electrons' and holes', whose masses depend strongly on the functional, and whose real carriers often hop as small polarons."}}, "run_times": {"this_property": ["r²SCAN single point with band energies, 5 runs (67 atoms, 12 k-points): from 14 s (bands at 1 k-point) to 2.9 min (bands at 320 k-points) on 16 vCPUs, summing to 9.3 min.", "BoltzTraP2, band interpolation and Boltzmann transport (67 atoms, 15 bands, 209 irreducible k-points): 3 s on 4 vCPUs (AMD EPYC).", "Together these used 2.5 vCPU-hours."]}}